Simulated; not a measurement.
{"formula": "Cs3BP2", "space_group": "C2/c", "property": "refractive index and optical absorption", "method": {"name": "r²SCAN+rVV10 by independent particles, moved to HSE06's gap, without excitons, local fields, phonons or spin–orbit coupling", "program": "dft", "known_error": "In our tests on 54 crystals with direct gaps over 1.2 eV, it missed the refractive index measured below the gap by 3% on average, while Abbe numbers were about a quarter too high, and absorption near the edge was often only half the measured."}, "notes": ["Local fields, which are strong in a molecule or a molecular ion, would lower the index most along its bonds, and can halve the birefringence.", "The onsets share the error of HSE06's gap. In our tests on 150 semiconductors to which it gave 1 to 4 eV, HSE06 missed the measured gap by 0.3 eV on average, and was up to about 1 eV too narrow in ionic ones.", "Coordinates of k are in the reciprocal axes of the conventional cell.", "The remaining notes are on the crystal's structure and ground state.", "The gap in r²SCAN+rVV10 is typically 20 to 30% too narrow, by our tests."], "structure": {"cell": {"a": 9.76, "b": 9.581, "c": 9.824, "beta": 109.77}, "sites": [["Cs", "4e", 0, 0.1593, 0.25], ["Cs", "8f", 0.2032, 0.4495, 0.9823], ["B", "4e", 0, 0.788, 0.25], ["P", "8f", 0.1188, 0.2142, 0.6481]], "relaxed_in": "r²SCAN+rVV10", "starting_structure": "a measured one from the Crystallography Open Database"}, "values": {"refractive_index_at_long_wavelengths": 2.19, "electronic_permittivity": 4.78, "refractive_index_at_589_nm": 2.44, "refractive_index_at_589_nm_by_polarisation": {"at 51° from c": 2.13, "along b": 2.14, "at 31° from a": 2.96}, "birefringence_at_long_wavelengths": 0.5, "birefringence_at_589_nm": 0.836, "abbe_number": null, "onset_of_direct_absorption_at_1_per_μm_eV": 2.56, "onset_above_band_gap_eV": 0.05, "onset_of_direct_absorption_at_10_per_μm_eV": 2.78, "direct_absorption_at_589_nm_per_μm": 0, "efficiency_of_an_ideal_solar_cell_0.5_μm_thick_by_direct_absorption_percent": 10.9}, "ground_state": {"method": "r²SCAN+rVV10", "program": "dft", "energy_above_hull_meV_per_atom": 0, "magnetic_order": "none"}, "notes_on_the_results": {"notes": ["Every transition is moved up by 0.45 eV, which makes the least direct gap 2.56 eV, as in HSE06. The band gap in HSE06 is 2.50 eV, and without phonons nothing is absorbed between the two.", "The transition across r²SCAN+rVV10's least direct gap, at a point near k = (0.61, 0.09, −0.38), is weak: its Kane energy 2|p|²/m is 0.58 eV, as a mean over polarisations. The first transition at that point whose mean Kane energy is 1 eV or more lies 1.18 eV higher.", "Some polarisation reaches 1 per μm at 2.56 eV, and at 2.88 eV all of them do, a spread of 0.32 eV. The first polarisation lies at 35° from a and the last at 52° from c, 87° apart.", "Up to 10 eV, the mean ε₂, smoothed, has peaks of 5.8 at 3.5 eV, 4.9 at 4.5 eV and 3.7 at 7.0 eV.", "The mean index rises by 0.4114 from 656 to 486 nm, for an Abbe number of 3.5, which doesn't count, since the crystal absorbs at or near those wavelengths.", "Sunlight (AM1.5G) offers 6.1 mA/cm² above the band gap of 2.50 eV, of which a film 500 nm thick on a mirror, with no reflection at its front, absorbs 5.4 by direct transitions. With only the radiative loss of a perfect absorber with that gap, a film's efficiency would be 10.9%."]}, "run_times": {"this_property": ["HSE06 single point with band energies (12 atoms, 30 k-points, bands at 8 k-points): 27 s on 16 vCPUs (AMD EPYC).", "r²SCAN+rVV10 single point with independent-particle optics, 2 runs (12 atoms, 45 k-points): 31 s (1 k-point for the optics, 25 empty bands) and 6.0 min (74 empty bands) on 4 vCPUs (AMD EPYC).", "Together these used 33 vCPU-minutes."]}}